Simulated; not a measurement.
{"material": "A free film of rutile (P4₂/mnm) SnO2 with (101) faces, 7 layers of cations thick, at its crystal's own lattice, bare", "series": ["A free film of a compound in the phase rutile (P4₂/mnm) with (101) faces, 7 layers of cations thick, at its crystal's own lattice, bare. What changes is the compound.", "A free film of rutile (P4₂/mnm) SnO2 with (101) faces, at its crystal's own lattice, bare. What changes is the thickness."], "method": "Plane-wave PAW DFT in VASP 6.6.1, with static nuclei and a 600 eV cutoff, on a neutral periodic film of Sn14O28 with 14 Å of vacuum and a dipole correction. It was cut from the crystal's r²SCAN+rVV10 structure (indexed on a cell of 4.748, 4.748 and 3.201 Å at 90.0°, 90.0° and 90.0°), with a face of 4.748 × 5.726 Å at 90.0°. Energies are on a 2×3 k-mesh that is shifted off Γ. Levels are on a 4×4 one with Γ, which can miss a band's edge, and so are HSE06's energies, as differences from r²SCAN+rVV10's. One-shot HSE06 is HSE06's energy and levels on r²SCAN+rVV10's orbitals, without self-consistency. There is no vibrational energy, substrate or electrode. The learned potential PET-MAD, with an electrostatic term of ours, relaxed 154 arrangements of a face on 1 cut between the layers of cations, with the inside held, and then 10 whole films. It also relaxed 4 starts made from the forms that like films take at another thickness or strain, in a smaller cell or in a like compound. With steps from PET-MAD, r²SCAN+rVV10 relaxed 1 structure. No larger cell was searched, and no other phase unless this film or a like one fell into it. Every atom was free, with no symmetry. The other functionals' values are single points on that structure and on its crystal's. By our own marks, a film keeps its phase if at most a twentieth of its middle layers' bonds break, as few are new, and as vectors they lie within 0.35 Å of the crystal's on average. A bond that moves by over 1.2 Å counts as broken.", "known_errors": ["r²SCAN+rVV10's bare surface energies, as means over Wulff shapes, against 17 measured on oxides, nearly all by calorimetry on powders: 28% off on average (our mark is 25%), and 7 are too large in size; the changes between them are 79% off (mark 50%), and 37 of 49 go the right way. This missed our marks. The measurements disagree too: monoclinic ZrO2 has 3.45 J/m² by its heat of solution (Radha et al., 2009), and 1.93 by that of adsorbing water (Drazin and Castro, 2015).", "r²SCAN+rVV10's shifts of the outer atoms, against 18 from diffraction on TiO2, Al2O3, MgO and ZnO: 64% off on average (our mark is 40%), and 12 are too large in size; 16 of 18 have the right sign. This missed our marks.", "The crystals' ionisation energies in HSE06, one-shot or self-consistent, against 9 from photoemission on oxides and GaN: 7% off on average (our mark is 10%), and 3 are too large in size; the changes between them are 71% off (mark 50%), and 24 of 27 go the right way. This missed our marks.", "A search with twice the effort, from another seed, found a lower form, by over 0.02 J/m², in 0 of 40 bare films that keep their phase. The largest gain was 0.00 J/m², or 0% of their mean surface energy.", "The records give the forms so found, but a film with no such start may have missed as much.", "In PBEsol, Quantum ESPRESSO's energies for each area differ from VASP's by 1.1% on average, in 82 of our bare films.", "On average over the 16 of our bare SnO2 films that had both, one-shot HSE06 differs from self-consistent HSE06 by 1.1% in the energy for each area, +0.05 eV (+0.6%) in the ionisation energy and +0.01 eV (+0.5%) in the gap."], "thickness_at_the_crystal's_density_nm": 1.86, "r²SCAN+rVV10_phase": "Of the 48 bonds that its middle has as cut, it has broken 0, and it has made 0 new. As vectors they lie 0.03 Å from the crystal's. The coordination there is 6.0. So it keeps its phase.", "energies": {"about": "The film's energy over that of its crystal, for the area of its two faces, so it's their mean.", "surface_energy_J_per_m2": {"r²SCAN+rVV10": 1.932, "r²SCAN": 1.723, "PBEsol": 1.556, "LDA": 1.801, "one-shot HSE06": 1.64, "spread_as_percent_of_the_main_value": 19}, "the_compound's_usual_phase": "rutile (P4₂/mnm)", "the_film's_energy_over_that_phase's_crystal_meV_per_cation": {"r²SCAN+rVV10": 468.4, "r²SCAN": 417.6, "PBEsol": 377.2, "LDA": 436.6, "one-shot HSE06": 397.6}}, "r²SCAN+rVV10_stress": {"about": "The film's stress beyond its crystal's, as the mean of its two faces. It's positive where a face would shrink, and x is along the cell's first axis.", "surface_stress_N_per_m": {"xx": 2.93, "yy": 3.19, "xy": 0.0}}, "levels_eV": {"the_top's_vacuum_over_the_bottom's": {"r²SCAN+rVV10": 0.0, "r²SCAN": 0.0, "PBEsol": 0.0, "LDA": 0.0}, "about_the_edges": "Against the vacuum beside each face. The film's own edges are its last filled and first empty levels, wherever in the film they lie. The crystal's edges are those of the bulk, placed by the mean potential at the middle layers' cations, so they leave out surface states and confinement.", "the_film's_own_edges": {"r²SCAN+rVV10": {"top": {"ionisation_energy": 7.53, "electron_affinity": 6.19}, "bottom": {"ionisation_energy": 7.54, "electron_affinity": 6.19}, "gap": 1.35}, "one-shot HSE06": {"top": {"ionisation_energy": 8.39, "electron_affinity": 6.0}, "bottom": {"ionisation_energy": 8.39, "electron_affinity": 6.0}, "gap": 2.39}}, "the_crystal's_edges": {"r²SCAN+rVV10": {"top": {"ionisation_energy": 7.79, "electron_affinity": 6.01}, "bottom": {"ionisation_energy": 7.79, "electron_affinity": 6.02}, "gap": 1.78}, "one-shot HSE06": {"top": {"ionisation_energy": 8.66, "electron_affinity": 5.8}, "bottom": {"ionisation_energy": 8.66, "electron_affinity": 5.8}, "gap": 2.87}}}, "r²SCAN+rVV10_structure": {"about": "Coordinations are Hoppe's effective ones, with their weighted bond lengths. An anion's charge is Bader's, with its hydrogens'. A face's anions are those down to 1.2 Å under its outer layer of cations.", "space_group_within_0.05_A": "P2_1/c", "its_cut_leaves_two_like_faces": true, "the_crystal": {"coordination": 6.0, "bond_A": 2.061, "bader_charge_e": 2.6, "anions": ["4 O on 3 cations at 2.06 Å, -1.30 e"]}, "layers_of_cations_from_the_top": {"coordination": [4.8, 6.0, 6.0, 6.0, 6.0, 6.0, 4.8], "bond_A": [2.042, 2.061, 2.062, 2.061, 2.062, 2.061, 2.041], "bader_charge_e": [2.47, 2.6, 2.6, 2.6, 2.6, 2.6, 2.47]}, "spacings_between_them_A": [2.609, 2.668, 2.652, 2.652, 2.667, 2.609], "their_changes_from_the_crystal's_percent": [-1.7, 0.5, -0.1, -0.1, 0.5, -1.7], "each_face's_anions_and_any_foreign_ones_inside": {"top": ["2 O on 2 cations at 1.99 Å, -1.20 e", "2 O on 3 cations at 2.13 Å, -1.26 e"], "bottom": ["2 O on 2 cations at 1.99 Å, -1.20 e", "2 O on 3 cations at 2.13 Å, -1.26 e"]}, "cell_A": [[4.748, 0.0, 0.0], [0.0, 5.726, 0.0], [0.0, 0.0, 31.6]], "fractional_positions": {"O": "0.1884 0.7305 0.7785; 0.3194 0.2306 0.7784; 0.8133 0.1470 0.7289; 0.6942 0.6470 0.7289; 0.3119 0.9139 0.6913; 0.1954 0.4140 0.6913; 0.8130 0.8287 0.6426; 0.6942 0.3286 0.6426; 0.3158 0.6026 0.6095; 0.1913 0.1026 0.6095; 0.8124 0.5174 0.5586; 0.6945 0.0174 0.5586; 0.1956 0.7873 0.5254; 0.3111 0.2874 0.5254; 0.8110 0.2046 0.4746; 0.6955 0.7046 0.4746; 0.3123 0.9745 0.4413; 0.1943 0.4745 0.4413; 0.6909 0.3892 0.3905; 0.8156 0.8892 0.3905; 0.1937 0.1634 0.3574; 0.3128 0.6634 0.3574; 0.8115 0.5779 0.3087; 0.6949 0.0778 0.3087; 0.3127 0.3448 0.2711; 0.1936 0.8448 0.2711; 0.6876 0.7611 0.2215; 0.8187 0.2612 0.2215", "Sn": "0.0419 0.4464 0.7509; 0.4655 0.9464 0.7509; 0.9959 0.1205 0.6683; 0.5115 0.6205 0.6683; 0.0060 0.8095 0.5839; 0.5010 0.3095 0.5839; 0.5033 0.9960 0.5000; 0.0033 0.4960 0.5000; 0.0008 0.1824 0.4160; 0.5057 0.6824 0.4160; 0.4955 0.3714 0.3316; 0.0111 0.8714 0.3316; 0.5413 0.0453 0.2491; 0.9649 0.5453 0.2491"}}, "run_times": ["a crystal's r²SCAN+rVV10 relaxation in VASP, with steps from PET-MAD (6 atoms): 398 s on 16 vCPUs (AMD EPYC).", "a search of the faces with the learned potential PET-MAD, 2 runs (42 atoms): 93 to 306 s each on 16 vCPUs (AMD EPYC, Intel Xeon).", "a film's r²SCAN+rVV10 relaxation in VASP, with steps from PET-MAD (42 atoms): 1,417 s on 16 vCPUs (Intel Xeon).", "relaxations with the learned potential PET-MAD (42 atoms): 39 s on 8 vCPUs (AMD EPYC).", "a film's single points in VASP, in r²SCAN+rVV10, r²SCAN, PBEsol and the LDA, with Bader's charges by critic2 (42 atoms): 1,366 s on 16 vCPUs (AMD EPYC).", "a film's one-shot HSE06 single point in VASP, after one in r²SCAN+rVV10 (42 atoms): 1,525 s on 32 vCPUs (AMD EPYC).", "a crystal's single points in VASP, in r²SCAN+rVV10, r²SCAN, PBEsol and the LDA, with Bader's charges by critic2 (6 atoms): 233 s on 8 vCPUs (AMD EPYC).", "a crystal's one-shot HSE06 single point in VASP, after one in r²SCAN+rVV10, 2 runs (6 atoms): 336 to 343 s each on 16 vCPUs (AMD EPYC).", "a crystal's single points in VASP, in r²SCAN+rVV10, r²SCAN, PBEsol and the LDA, with Bader's charges by critic2 (6 atoms): 265 s on 16 vCPUs (Intel Xeon)."]}